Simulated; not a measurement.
{"series": "Ti(CH3NCH2)(N(CH3)2)3* → Ti(N(CH3)2)3* + CH3NCH2*, on the clean faces of conductors", "what_changes": "the face", "about": "These values are gathered from the members' own records, and the series may have further members that aren't given here. A pair of members is compared in the methods that have both. The methods disagree on it if two put it in opposite orders, each by more than any stated margin, and it's otherwise too close to tell if one is within that margin. Signs are counted likewise. A percentage is null where the mean size is within the margin. Agreement between methods doesn't show that they're right.", "quantities": [{"quantity": "the reaction's energy, in eV", "methods_and_checks": ["Plane-wave PAW DFT. rev-vdW-DF2 made the structures and vibrations, from starts that learned potentials proposed, and r²SCAN+rVV10, optB88-vdW and RPBE are single points on those structures. optB88-vdW is close kin to rev-vdW-DF2, so their agreement shows little, and RPBE has no dispersion, so it binds large fragments too weakly. A star marks what is adsorbed. Each fragment is alone in its cell on a clean face, where a film that grows is crowded and rough. Energies are electronic, with no zero-point energy unless they say so. Against 9 binding energies of H, O and small molecules on Ru, Rh and Ir, derived from measurements, the mean absolute error was 0.33 eV (29% of the mean size) in rev-vdW-DF2, 0.49 (43%) in r²SCAN+rVV10, 0.33 (29%) in optB88-vdW and 0.29 (25%) in RPBE. In rev-vdW-DF2, all of them were too strong. RPBE's error is mostly that of NH₃ and two alkanes, which it binds too weakly or not at all. In rev-vdW-DF2, 7 differences between them of over 0.2 eV (0.61 on average) were 25% off, and 100% had the right sign. So rev-vdW-DF2 missed our pass mark (0.2 eV and 25%, with differences under 50% off and 85% right in sign). Trends between faces are barely tested. No measured case had a halogen, a precursor or a large ligand, or was on Mo or a compound. In all 26 whole reactions that were checked against tabulated enthalpies (of metal halides, carbonyls and RuO₄), all four methods put the way from the gaseous precursor to the film too far uphill, by a mean 1.6 to 1.9 eV a molecule (47% to 57% of the mean size). Their spread doesn't show this error, and how it's shared among the steps is unknown."], "members": [{"member": "Al₃Ti(110)", "rev-vdW-DF2": -0.63, "optB88-vdW": -0.6, "RPBE": -0.47}, {"member": "C49-TiSi₂(021)", "rev-vdW-DF2": -0.17, "r²SCAN+rVV10": -0.14, "optB88-vdW": -0.1, "RPBE": -0.25}, {"member": "C54-TiSi₂(111)", "rev-vdW-DF2": -0.59, "r²SCAN+rVV10": -0.65, "optB88-vdW": -0.44, "RPBE": -0.48}, {"member": "C54-TiSi₂(131)", "rev-vdW-DF2": -1.25, "r²SCAN+rVV10": -1.33, "optB88-vdW": -1.25, "RPBE": -1.54}, {"member": "TiSi(210)", "rev-vdW-DF2": -0.83, "r²SCAN+rVV10": -0.81, "optB88-vdW": -0.79, "RPBE": -1.12}, {"member": "Ti₅Si₃(0001)", "note": "Ti(CH3NCH2)(N(CH3)2)3* has no spin in r²SCAN+rVV10, which would make the slab a stronger magnet. Its energy includes rev-vdW-DF2's change with spin less the clean slab's, of -0.02 eV. Ti(CH3NCH2)(N(CH3)2)3* had the program's warning on its electronic state: unconfirmed state. Ti(N(CH3)2)3* has no spin in r²SCAN+rVV10, which would make the slab a stronger magnet. Its energy includes rev-vdW-DF2's change with spin less the clean slab's, of -0.04 eV. Ti(N(CH3)2)3* had the program's warning on its electronic state: unconfirmed state. CH3NCH2* has no spin in r²SCAN+rVV10, which would make the slab a stronger magnet. Its energy includes rev-vdW-DF2's change with spin less the clean slab's, of -0.02 eV. CH3NCH2* had the program's warning on its electronic state: unconfirmed state.", "rev-vdW-DF2": -1.45, "r²SCAN+rVV10": -1.46, "optB88-vdW": -1.34, "RPBE": -1.16}, {"member": "γ-TiAl(110)", "rev-vdW-DF2": -0.84, "r²SCAN+rVV10": -0.83, "optB88-vdW": -0.79, "RPBE": -1.05}]}, {"quantity": "the barrier, as the rise from the reactants to the highest of them, the top and the products, in eV"}]}